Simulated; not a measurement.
{"formula": "Ti3ZnAl", "space_group": "Cmcm", "property": "relaxed structure and formation energy", "method": {"name": "r²SCAN", "program": "dft", "known_error": "On alloys and other crystals with few anions or none in our tests, it missed measured formation enthalpies by 0.05 eV per atom and volumes by 1.5% on average. Its competing phases and elements may have used any of our builds. Put on one zero, their energies agreed within 0.13 meV per atom in nine of ten, but about one magnetic run in fifty ended in another state."}, "notes": ["A learned potential took the relaxation's first steps, and DFT finished it. No distortion of lower symmetry was looked for, except any that an order of spins or orbitals brings, so the crystal may be unstable against one.", "The hull is built from a list of measured and predicted phases of these elements, in the same method. Most of those were relaxed by a learned potential and then loosely by DFT, which in a few left the potential's cell as it was.", "In our tests the cohesive energies of 22 transition metals missed by 0.4 eV per atom on average, and a compound carries its elements' errors in proportion.", "The states at the Fermi level are averaged over about 0.1 eV.", "A label such as Ti1 counts that element's sites, in the structure's order.", "The formation energy is relative to ω-Ti (lower in r²SCAN than its usual form), hcp Zn and fcc Al.", "Our list of phases has no other structure of this formula, so none was compared.", "r²SCAN can give a metal moments that are too large, or that the real one lacks, and can choose the wrong order."], "structure": {"cell": {"a": 3.889, "b": 21.329, "c": 3.891}, "sites": [["Ti", "4c", 0, 0.0516, 0.25], ["Ti", "4c", 0, 0.2503, 0.25], ["Ti", "4c", 0, 0.4476, 0.25], ["Zn", "4c", 0, 0.8477, 0.25], ["Al", "4c", 0, 0.652, 0.25]], "relaxed_in": "r²SCAN", "before_relaxation": {"source": "a calculated one from the Alexandria database", "space_group": "Cmcm", "cell": {"a": 3.966, "b": 20.59, "c": 3.96}, "sites": [["Ti", "4c", 0, 0.0503, 0.25], ["Ti", "4c", 0, 0.25, 0.25], ["Ti", "4c", 0, 0.4494, 0.25], ["Zn", "4c", 0, 0.8478, 0.25], ["Al", "4c", 0, 0.6522, 0.25]]}}, "values": {"formation_energy_eV_per_atom": -0.291, "energy_above_hull_meV_per_atom": 23, "cohesive_energy_eV_per_atom": 4.11, "band_gap_eV": 0.0, "states_at_fermi_level_per_eV_per_atom": 0.46, "unenhanced_sommerfeld_coefficient_mJ_per_K2_per_mol_of_atoms": 1.09, "density_g_per_cm3": 4.86, "volume_Å3_per_atom": 16.14, "magnetic_order": "antiferromagnetic", "kind_of_order_is_decided_in_this_method": true, "net_moment_μB_per_formula_unit": 0.0, "dimensions_of_bonding": 3, "is_polar": false, "nearest_neighbours_Å": {"Ti–Ti": 2.75, "Zn–Al": 2.75}, "neighbours": {"Ti1": "8 Ti (4 at 2.75, 2 at 2.94 and 2 at 2.95 Å), 2 Al at 2.89 Å and 2 Zn at 2.90 Å [cuboctahedron]", "Ti2": "4 Ti at 2.75 Å, 4 Zn (2 at 2.85 and 2 at 2.86 Å) and 4 Al (2 at 2.85 and 2 at 2.86 Å) [cuboctahedron]", "Ti3": "8 Ti (4 at 2.75, 2 at 2.95 and 2 at 2.96 Å), 2 Al at 2.88 Å and 2 Zn at 2.88 Å [cuboctahedron]", "Zn": "4 Al at 2.75 Å and 8 Ti at 2.85 to 2.90 Å [cuboctahedron]", "Al": "4 Zn at 2.75 Å and 8 Ti at 2.85 to 2.89 Å [cuboctahedron]"}, "shortest_distances_of_other_pairs_Å": {"Zn–Zn": 3.89, "Al–Al": 3.89}, "lowest_mixture_of_other_formulas": [{"formula": "Ti4Zn3Al", "space_group": "Pmmm", "share_of_atoms": 0.48, "formation_energy_eV_per_atom": -0.311, "structure_is_from": "Alexandria"}, {"formula": "Ti3Al", "space_group": "P6_3/mmc", "share_of_atoms": 0.4, "formation_energy_eV_per_atom": -0.296, "structure_is_from": "the Materials Project"}, {"formula": "Ti3ZnAl2", "space_group": "P4/mmm", "share_of_atoms": 0.12, "formation_energy_eV_per_atom": -0.388, "structure_is_from": "Alexandria"}], "energy_above_that_mixture_meV_per_atom": 23}, "run_times": {"relaxation_and_ground_state": ["The learned potential PET-MAD, first guess at the structure, which DFT may not use (10 atoms): 17 s on 4 vCPUs (AMD EPYC).", "r²SCAN single point, 6 runs (10 atoms): from 10 s (60 k-points, spin-polarised) to 55 s (280 k-points, spin-polarised, light settings) on 4 vCPUs (AMD EPYC), summing to 2.5 min.", "r²SCAN single point, 10 runs (spin-polarised): from 10 s (10 atoms, 384 k-points, light settings) to 90 s (20 atoms, 192 k-points, light settings) on 16 vCPUs (AMD EPYC), summing to 5.4 min.", "r²SCAN relaxation, 5 runs (spin-polarised): from 19 s (10 atoms, 240 k-points, 5 steps) to 45 s (20 atoms, 308 k-points, 5 steps) on 16 vCPUs (AMD EPYC), summing to 2.5 min.", "r²SCAN single point with band energies (20 atoms, 308 k-points, bands at 168 k-points, spin-polarised): 51 s on 16 vCPUs (AMD EPYC).", "Together these used 2.5 vCPU-hours."]}}